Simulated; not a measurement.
{"formula": "MnFe6Co2", "space_group": "C2/m", "property": "electric field gradients and quadrupole couplings", "method": {"name": "r²SCAN", "program": "dft", "known_error": "In our tests on 74 crystals, none a known magnet or with a U, 83 quadrupole couplings lay typically 10% from the measured ones, but small ones can be far off, and in four salts with nearly degenerate d orbitals Fe's Mössbauer splittings were mostly 1.6 to 3 times too large."}, "notes": ["The gradients are for atoms at rest. Vzz is the tensor's principal value of largest size. A coupling is the size of eQVzz/h, for the isotope's tabulated quadrupole moment Q (Stone, IAEA, INDC(NDS)-0833, 2021). A site's number counts its element's sites in the structure's order.", "At Mn, Fe1, Fe2 and Fe3, a coarser mesh of k-points may change the gradient by up to a quarter, or by 0.04 × 10²¹ V/m² where it is small.", "The gradients are those of the magnetic state, whose order, uneven filling of the orbitals or slight distortion can give a site a gradient or an asymmetry that the structure's symmetry forbids. Where it makes a site's atoms differ, the largest is given. An NQR line leaves out the hyperfine field of that order, which would split it.", "The remaining notes are on the crystal's structure and ground state.", "r²SCAN puts the magnetic metals Cr, Fe and Co too low in energy beside many of their compounds, so one that has been made can seem unstable, most of all where that element is among its competing phases.", "r²SCAN can give a metal moments that are too large, or that the real one lacks, and can choose the wrong order."], "caution": "Some of these results are doubtful; see the notes after them.", "values": {"sites": {"Mn": {"Vzz_1e21_V_per_m2": -0.25, "asymmetry": 0.06, "isotope": "55Mn", "quadrupole_coupling_size_MHz": 1.99, "highest_NQR_line_MHz": 0.598}, "Fe1": {"Vzz_1e21_V_per_m2": -1.02, "asymmetry": 0.8}, "Fe2": {"Vzz_1e21_V_per_m2": -0.84, "asymmetry": 0.28}, "Fe3": {"Vzz_1e21_V_per_m2": -1.59, "asymmetry": 0.91}, "Co": {"Vzz_1e21_V_per_m2": 1.38, "asymmetry": 0.31, "Vzz_axis": "along its bonds to Co and Fe", "isotope": "59Co", "quadrupole_coupling_size_MHz": 14.1, "highest_NQR_line_MHz": 2.98}}}, "structure": {"cell": {"a": 11.944, "b": 4.02, "c": 4.775, "beta": 112.62}, "sites": [["Mn", "2a", 0, 0, 0], ["Fe", "4i", 0.2221, 0, 0.1027], ["Fe", "4i", 0.3343, 0, 0.668], ["Fe", "4i", 0.4406, 0, 0.2293], ["Co", "4i", 0.1125, 0, 0.5617]], "relaxed_in": "r²SCAN", "starting_structure": "a calculated one from the Alexandria database"}, "ground_state": {"method": "r²SCAN", "program": "dft", "energy_above_hull_meV_per_atom": 82, "magnetic_order": "ferromagnetic"}, "notes_on_the_results": {"notes": ["By Löwdin's projections, Co's d orbitals hold 7.76 electrons, and dxy + dx²−y² − (dxz + dyz)/2 − dz² is +0.04, with z along the axis of Vzz. These counts move charge from anions to cations, so they compare only between sites with like neighbours, and to about 0.03 electron. A positive imbalance makes Vzz more positive, but uneven p orbitals, which aren't counted, often outweigh it.", "Where the asymmetry is near 1, Vzz's sign and axis say little."]}, "run_times": {"this_property": ["r²SCAN single point with electric field gradients, 2 runs (9 atoms, spin-polarised): 2.0 min (1,944 k-points) and 3.8 min (3,840 k-points) on 16 vCPUs (AMD EPYC).", "r²SCAN single point (9 atoms, 864 k-points, spin-polarised): 84 s on 16 vCPUs (AMD EPYC).", "Together these used 1.9 vCPU-hours."]}}